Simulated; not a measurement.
{"formula": "Mg2ZnS3", "space_group": "Cc", "property": "point defect", "of": {"defect": "Li on Zn's site"}, "method": {"name": "r²SCAN supercell at one k-point, searched from several starting structures in PBEsol, corrected for its size, and set against HSE06's band edges", "program": "VASP 6.6.1, with our DFT code for the band edges and the permittivity, and pydefect 0.10.1 for the correction", "known_error": "Twenty-four acceptors' levels were 0.26 eV from measured ones on average, and mostly too deep, and localised holes were up to 0.8 eV too deep; formation energies were 0.5 eV off for Schottky and Frenkel pairs, nearly all in halides, and a like calculation of neutral oxygen vacancies was 0.8 eV off."}, "notes": ["Charges from +1 to −1 were calculated, in a supercell of 48 atoms whose images lie 10.4 Å apart. There, at one mean-value k-point, away from Γ, VASP relaxed ten defect structures with PBEsol, and then, with r²SCAN, the best at each charge that the defect held. A relaxation stops, often at its first step in the second functional, once it is predicted to gain under 4 meV more in the first or 8 meV in the second, and that gain is counted. One that runs out of steps may have up to 50 meV left. The size correction (after Kumagai and Oba) uses a static permittivity of 7.0.", "The remaining notes are on the crystal's structure and ground state.", "The gap in r²SCAN is typically 20 to 30% too narrow, by our tests."], "caution": "Some of these results are doubtful; see the notes after them.", "structure": {"cell": {"a": 6.821, "b": 11.833, "c": 6.811, "beta": 109.32}, "sites": [["Mg", "4a", 0, 0.0836, 0], ["Mg", "4a", 0.001, 0.2529, 0.5003], ["Zn", "4a", 0.0017, 0.4187, 0.0016], ["S", "4a", 0.3662, 0.4156, 0.1202], ["S", "4a", 0.3795, 0.2439, 0.6211], ["S", "4a", 0.3816, 0.0777, 0.1346]], "relaxed_in": "r²SCAN", "starting_structure": "a calculated one from the Alexandria database"}, "values": {"host_band_gap_eV": 4.1, "stable_charges": [0, -1], "further_charges_may_be_stable": true, "transition_levels": [{"charges": "0/-1", "above_valence_band_eV": 1.01, "below_conduction_band_eV": 3.09, "kind": "hole localised at the defect"}], "formation_energy_with_fermi_level_at_valence_band_top_eV": {"+1": 1.2, "0": 1.16, "-1": 2.17}, "formation_energy_with_fermi_level_in_mid_gap_eV": 0.12, "growth_for_these_energies": {"favours_the_defect": "most", "chemical_potentials_from_elements_at_0_K_eV": {"Li": -2.27, "Zn": -1.96}, "in_equilibrium_with": ["the phases into which the crystal would decompose, in its place", "elemental S", "solid ZnS from the Materials Project", "solid Li₂S from the Materials Project"]}, "unpaired_electrons": {"0": 1, "-1": 0}, "capture_of_a_carrier": {"charge_before": 0, "captures": "electron", "zero_phonon_line_eV": 3.09, "relaxation_energy_eV": 0.67, "mean_phonon_energy_meV": 33, "huang_rhys_factor": 20.4, "classical_barrier_to_nonradiative_capture_eV": 2.16, "emission_peak_if_radiative_eV": 2.41, "emission_width_at_300_K_eV": 0.47}}, "ground_state": {"method": "r²SCAN", "program": "our DFT code", "energy_above_hull_meV_per_atom": 31, "magnetic_order": "none"}, "notes_on_the_results": {"notes": ["Aligned by the mean electrostatic potential, HSE06's valence-band top lies 0.46 eV below r²SCAN's, and its conduction-band bottom 0.05 eV above r²SCAN's, whose gap is 3.59 eV with the supercell's settings. Unless it is said below, a deep level stays put while those edges move, so its depth changes by that edge's shift.", "At the level (0/−1) the hole is localised on a single S (one with 1 Li, 2 Mg and 1 Zn neighbours). Its energy is taken from the orbital that it empties, in the distorted cell with that orbital filled, since r²SCAN would spread it out, and moves with the valence-band top from r²SCAN to HSE06. It isn't known whether the defect can turn positive, since no starting structure put a second hole into the first one's distortion.", "At a charge of −1, it has 4 S at 2.41 Å, where Zn had 4 S at 2.35 Å. At a charge of 0 the defect has the localised hole. 71% of its orbital is on one S, with 8% on another S nearby. The first S's bond to Zn, of 2.31 Å, lengthens by 0.09 Å, its 2 bonds to Mg, of 2.40 Å, lengthen by 0.11 Å, and its bond to Li, of 2.41 Å, lengthens by 0.43 Å. The S moves 0.29 Å relative to those neighbours.", "At a charge of +1 it or the atoms near it can rearrange, but the best such structure that was found misses being stable by 0.04 eV where it comes nearest: it has 4 S at 2.30 to 2.45 Å, where Zn had 4 S at 2.35 Å, and lies 0.5 Å off the site, and 2 S atoms have moved 0.9 Å off their sites, and two S have formed a bond of 2.15 Å.", "These energies put the crystal 31 meV per atom above its competing phases of other formulas, so it is taken as level with them, which narrows the chemical potentials' range or fixes them.", "At a charge of 0 the defect can capture an electron from the conduction-band bottom, which frees 3.09 eV. The atoms then move, by 2.7 amu^½ Å in mass-weighted distance, and give 0.67 eV to phonons, so the emission peaks at 2.41 eV. Of that relaxation, 0.17 eV is the correction for the cell's size, mostly for the ions' polarisation beyond it. The motion and its forces are only those within the cell. By the forces that set off that motion, the phonons' mean energy is 33 meV, and so the Huang–Rhys factor is 20. That makes the band 0.35 eV wide at half its height in the cold, and 0.47 eV at 300 K. The two states' parabolas cross 2.2 eV up, which is the classical barrier to capture without light. Any error in HSE06's gap passes into these energies. Stiff modes rule the phonons' mean energy, so the Huang–Rhys factor is a lower bound. In our tests in GaN, this method's emission peaks were 0.15 to 0.9 eV too low.", "With the Fermi level less than 1.93 eV below the conduction-band bottom its energy is below zero, so it would form until it had pushed the Fermi level back.", "Only the nearest neighbours are listed, so longer bonds may be left out. HSE06 often makes so wide a gap too narrow, by a few tenths of an eV or, in the widest, by over 2 eV, so levels may lie further from one edge or both than is given, and one just inside the true gap may be missed. The edges' error also passes into the formation energies of charged states, and of those with a shallow or localised carrier."]}, "run_times": {"this_property": ["Our DFT code, r²SCAN single point (12 atoms, 36 k-points): 10 s on 4 vCPUs (Intel Xeon Platinum 8488C).", "Our DFT code, HSE06 single point with band energies (12 atoms, 3×3×3 k-mesh, bands at 2 k-points): 57 s on 16 vCPUs (AMD EPYC).", "Our DFT code, r²SCAN single point with band energies (12 atoms, 80 k-points, bands at 4 k-points): 16 s on 4 vCPUs (Intel Xeon 6975P-C).", "Our DFT code, r²SCAN DFPT Γ-point phonons, permittivity and Born charges with their ground state (12 atoms, 36 k-points, further k-points of its own for the field's response): 44 s on 16 vCPUs (AMD EPYC).", "pydefect, finite-size charge corrections, 14 runs: 2 to 4 s each on 4 vCPUs (AMD EPYC), summing to 42 s.", "Its runs, timed or not, include those on the perfect crystal, and any on an element, but not those behind its hull of competing phases."]}}